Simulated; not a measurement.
{"formula": "BaSb2F12", "space_group": "P-1", "property": "point defect", "of": {"defect": "interstitial H"}, "method": {"name": "r²SCAN+rVV10 supercell at one k-point, searched from several starting structures in PBEsol, corrected for its size, and set against HSE06's band edges", "program": "VASP 6.6.1, with our DFT code for the band edges and the permittivity, and pydefect 0.10.1 for the correction", "known_error": "Hydrogen's levels were 0.07 eV from measured ones on average in eight semiconductors, though in wide gaps it came out deep where a shallow state is also seen; formation energies were 0.5 eV off for Schottky and Frenkel pairs, nearly all in halides, and a like calculation of neutral oxygen vacancies was 0.8 eV off."}, "notes": ["Charges from +1 to −1 were calculated, in a supercell of 60 atoms whose images lie 9.8 Å apart. There, at one mean-value k-point, away from Γ, VASP relaxed eleven defect structures with PBEsol, and then, with r²SCAN+rVV10, the best at each charge that the defect held. A relaxation stops, often at its first step in the second functional, once it is predicted to gain under 4 meV more in the first or 8 meV in the second, and that gain is counted. One that runs out of steps may have up to 50 meV left. The size correction (after Kumagai and Oba) uses a static permittivity of 5.1 to 6.2 by axis.", "The remaining notes are on the crystal's structure and ground state.", "The gap of a halide in r²SCAN+rVV10 is typically 25 to 35% too narrow, by our tests."], "caution": "Some of these results are doubtful; see the notes after them.", "values": {"host_band_gap_eV": 7.38, "stable_charges": [1, 0, -1], "transition_levels": [{"charges": "+1/0", "above_valence_band_eV": 5.28, "below_conduction_band_eV": 2.11}, {"charges": "0/-1", "above_valence_band_eV": 5.39, "below_conduction_band_eV": 2.0}], "formation_energy_with_fermi_level_at_valence_band_top_eV": {"+1": -3.9, "0": 1.38, "-1": 6.77}, "formation_energy_with_fermi_level_in_mid_gap_eV": -0.21, "growth_for_these_energies": {"favours_the_defect": "most", "chemical_potentials_from_elements_at_0_K_eV": {"H": -0.74}, "in_equilibrium_with": ["solid BaSbF₇ (structure by analogy)", "solid SbF₃ from the Materials Project", "solid BaH₆F₈ from the Materials Project"]}, "unpaired_electrons": {"+1": 0, "0": 1, "-1": 0}, "capture_of_a_carrier": {"charge_before": 0, "captures": "hole", "zero_phonon_line_eV": 5.28, "relaxation_energy_eV": 2.23, "mean_phonon_energy_meV": 55, "huang_rhys_factor": 40.8, "classical_barrier_to_nonradiative_capture_eV": 1.05, "emission_peak_if_radiative_eV": 3.05, "emission_width_at_300_K_eV": 0.93}}, "structure": {"cell": {"a": 4.916, "b": 4.924, "c": 8.864, "alpha": 101.96, "beta": 91.98, "gamma": 96.94}, "sites": [["Ba", "1a", 0, 0, 0], ["Sb", "2i", 0.4023, 0.3105, 0.7181], ["F", "2i", 0.1253, 0.4637, 0.8501], ["F", "2i", 0.1724, 0.9657, 0.7027], ["F", "2i", 0.2405, 0.4017, 0.547], ["F", "2i", 0.3116, 0.8524, 0.3812], ["F", "2i", 0.3781, 0.336, 0.2176], ["F", "2i", 0.4593, 0.7797, 0.092]], "relaxed_in": "r²SCAN+rVV10", "starting_structure": "a calculated one from the Materials Project"}, "ground_state": {"method": "r²SCAN+rVV10", "program": "our DFT code", "energy_above_hull_meV_per_atom": 0, "magnetic_order": "none"}, "notes_on_the_results": {"notes": ["Aligned by the mean electrostatic potential, HSE06's valence-band top lies 1.13 eV below r²SCAN+rVV10's, and its conduction-band bottom 0.51 eV above r²SCAN+rVV10's, whose gap is 5.75 eV with the supercell's settings. These values leave out spin–orbit coupling, which hardly changes the ground state's gap. Unless it is said below, a deep level stays put while those edges move, so its depth changes by that edge's shift.", "At a charge of +1, it has 2 F at 1.16 to 1.18 Å. At a charge of 0, with one unpaired electron and 40% of the atoms' spin on one Sb, it has 1 F at 0.98 Å. At a charge of −1, it has 1 F at 0.94 Å, and 2 F atoms have moved 0.8 to 0.9 Å off their sites.", "From H₂ gas at 1000 K and 1 bar, whatever else that would form, H⁺ costs −3.93 eV with the Fermi level at the valence-band top.", "At a charge of 0 the defect can capture a hole from the valence-band top, which frees 5.28 eV. The atoms then move, by 5.2 amu^½ Å in mass-weighted distance, and give 2.23 eV to phonons, so the emission peaks at 3.05 eV. Of that relaxation, 0.50 eV is the correction for the cell's size, mostly for the ions' polarisation beyond it. The motion and its forces are only those within the cell. By the forces that set off that motion, the phonons' mean energy is 55 meV, and so the Huang–Rhys factor is 41. That makes the band 0.82 eV wide at half its height in the cold, and 0.93 eV at 300 K. The two states' parabolas cross 1.0 eV up, which is the classical barrier to capture without light. Any error in HSE06's gap passes into these energies. Stiff modes rule the phonons' mean energy, so the Huang–Rhys factor is a lower bound. The hole is taken from its band's edge, though by this method it first traps itself in this crystal, by 1.55 eV, which would lower the zero-phonon line by as much. In our tests in GaN, this method's emission peaks were 0.15 to 0.9 eV too low.", "F₂ and H₂ are taken as no richer than at 1000 K and 1 bar, and all else is at 0 K. Steam and hydrogen's other gaseous compounds are counted only as solids at 0 K, so in a crystal that hydrogen reduces easily the true formation energy is higher. With the Fermi level less than 3.90 eV above the valence-band top, or less than 0.62 eV below the conduction-band bottom, its energy is below zero, so it would form until it had pushed the Fermi level back.", "The charge 0 is stable by only 0.05 eV, which is within this method's error, so it may not be stable at all. Only its likeliest places were calculated, so a lower one may have been missed. Only the nearest neighbours are listed, so longer bonds may be left out. HSE06 often makes so wide a gap too narrow, by a few tenths of an eV or, in the widest, by over 2 eV, so levels may lie further from one edge or both than is given, and one just inside the true gap may be missed. The edges' error also passes into the formation energies of charged states, and of those with a shallow or localised carrier.", "The remaining notes are on the crystal's structure and ground state.", "The crystal's relaxation began in space group P1 with 15 atoms in the primitive cell, and ended within 0.03 Å of the higher symmetry of space group P-1."]}, "run_times": {"this_property": ["Our DFT code, r²SCAN single point (15 atoms, 48 k-points): 14 s on 4 vCPUs (AMD EPYC).", "Our DFT code, r²SCAN single point (15 atoms, 192 k-points): 14 s on 16 vCPUs (AMD EPYC).", "Our DFT code, r²SCAN single point with band energies, 2 runs (15 atoms): 9 s (96 k-points, bands at 4 k-points) and 17 s (48 k-points, bands at 184 k-points) on 16 vCPUs (AMD EPYC).", "Our DFT code, r²SCAN single point with band energies (15 atoms, 48 k-points, bands at 37 k-points): 22 s on 4 vCPUs (AMD EPYC).", "Our DFT code, HSE06 single point with band energies (15 atoms, 24 k-points, bands at 3 k-points): 69 s on 16 vCPUs (AMD EPYC).", "Our DFT code, r²SCAN DFPT Γ-point phonons, permittivity and Born charges with their ground state (15 atoms, 48 k-points, further k-points of its own for the field's response): 32 s on 16 vCPUs (AMD EPYC).", "pydefect, finite-size charge corrections, 13 runs: 2 to 3 s each on 4 vCPUs (AMD EPYC), summing to 30 s.", "Its runs, timed or not, include those on the perfect crystal, and any on an element, but not those behind its hull of competing phases."]}}